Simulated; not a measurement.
{"formula": "Ca2Cu3O4Br2", "space_group": "I4/mmm", "property": "relaxed structure and formation energy", "method": {"name": "r²SCAN+U (U = 3 eV on Cu)", "program": "dft", "known_error": "On oxides, oxysalts and halides of mono- and divalent Cu in our tests, each left out of the fit of its elements' energies, it missed measured formation enthalpies by 0.02 eV per atom on average. Its competing phases and elements may have used any of our builds. Put on one zero, their energies agreed within 0.13 meV per atom in nine of ten, but about one magnetic run in fifty ended in another state."}, "notes": ["A learned potential took the relaxation's first steps, and DFT finished it. No distortion of lower symmetry was looked for, except any that an order of spins or orbitals brings, so the crystal may be unstable against one.", "The hull is built from a list of measured and predicted phases of these elements, in the same method. Most of those were relaxed by a learned potential and then loosely by DFT, which in a few left the potential's cell as it was.", "The energies of the metals with a U, and of O₂, F₂ and Cl₂, each have a shift that is fitted to measured formation enthalpies.", "A label such as Cu1 counts that element's sites, in the structure's order.", "Our list of phases has no other structure of this formula, so none was compared.", "In our tests on ten oxides and oxychlorides of divalent Cu, the gap in r²SCAN with a U missed measured ones by 0.4 eV on average, and was from 1.0 too narrow to 0.4 too wide.", "r²SCAN+U can choose the wrong magnetic order, or give one to a crystal that really has none."], "caution": "Some of these results are doubtful; see the notes after them.", "structure": {"cell": {"a": 5.425, "c": 12.572}, "sites": [["Ca", "4e", 0, 0, 0.3744], ["Cu", "2a", 0, 0, 0], ["Cu", "4c", 0, 0.5, 0], ["O", "8h", 0.2558, 0.2558, 0], ["Br", "4d", 0, 0.5, 0.25]], "relaxed_in": "r²SCAN+U (U = 3 eV on Cu)", "before_relaxation": {"source": "a calculated one from the Open Quantum Materials Database", "space_group": "I4/mmm", "cell": {"a": 5.403, "c": 12.566}, "sites": [["Ca", "4e", 0, 0, 0.3713], ["Cu", "2a", 0, 0, 0], ["Cu", "4c", 0, 0.5, 0], ["O", "8h", 0.2569, 0.2569, 0], ["Br", "4d", 0, 0.5, 0.25]]}}, "values": {"formation_energy_eV_per_atom": -1.674, "energy_above_hull_meV_per_atom": 22, "band_gap_eV": 1.19, "gap_is_direct": false, "least_direct_gap_eV": 2.17, "density_g_per_cm3": 4.44, "volume_Å3_per_atom": 16.82, "magnetic_order": "ferrimagnetic", "kind_of_order_is_decided_in_this_method": false, "net_moment_μB_per_formula_unit": 1.0, "dimensions_of_bonding": 3, "is_polar": false, "nearest_neighbours_Å": {"Cu–O": 1.92, "Ca–O": 2.45, "Ca–Br": 3.13}, "neighbours": {"Ca": "4 O at 2.45 Å, 4 Br at 3.13 Å and 4 Cu at 3.14 Å [CaO₄Br₄ square antiprism]", "Cu1": "4 O at 1.96 Å [CuO₄ square]", "Cu2": "4 O at 1.92 Å, 2 Cu at 2.71 Å, 4 Ca at 3.14 Å and 2 Br at 3.14 Å", "O": "3 Cu (2 at 1.92 and 1 at 1.96 Å) and 2 Ca at 2.45 Å", "Br": "4 Ca at 3.13 Å and 2 Cu at 3.14 Å"}, "shortest_distances_of_other_pairs_Å": {"Ca–Ca": 3.16}, "lowest_mixture_of_other_formulas": [{"formula": "Ca2CuO2Br2", "space_group": "I4/mmm", "share_of_atoms": 0.636, "formation_energy_eV_per_atom": -2.201, "structure_is_from": "the Materials Project"}, {"formula": "CuO", "space_group": "C2/c", "share_of_atoms": 0.364, "formation_energy_eV_per_atom": -0.813, "structure_is_from": "the Materials Project"}], "energy_above_that_mixture_meV_per_atom": 22}, "notes_on_the_results": {"notes": ["Through its 4 O and 4 Br, Ca shares faces with 1 Ca and 4 Cu, edges with 4 Ca, and corners with 4 Ca and 8 Cu. Through its 4 O, Cu1 shares edges with 4 Cu, and corners with 8 Ca. Through its 4 O and 2 Br, Cu2 shares faces with 4 Ca, edges with 2 Cu, and corners with 4 Ca and 6 Cu (Cu–O/Br–Cu 177 to 180°).", "The formation energy is relative to fcc Ca, Cu's fitted energy, O₂'s fitted energy and solid Br₂.", "The magnetic order is undecided, since the lowest states are too close to rank with confidence.", "The gap depends on the order: in r²SCAN+U and on the same k-points, another state, with opposed spins and no net moment, has a gap that is 0.05 eV narrower.", "Occupations of the d shells' natural orbitals, out of 1 for each spin, with U = 3 eV on Cu: Cu1, majority 1.00 × 3, 0.99, 0.98 and minority 1.00 × 3, 0.98, 0.36; Cu2, majority 1.00 × 3, 0.98, 0.97 and minority 1.00 × 3, 0.98, 0.41.", "The electrons with a U may settle in several states, and this is the lowest that a search found in this cell.", "The band gap is indirect, from the zone-boundary point k = (0, 0, 1) to the zone-boundary point k = (0.5, 0.5, 0.5). Both edges of the gap belong to the majority spin. The least direct gap within one spin lies at the zone-boundary point k = (0.5, 0, 0.5). Here k is in the reciprocal axes of the conventional cell."]}, "run_times": {"relaxation_and_ground_state": ["The learned potential PET-MAD, first guess at the structure, which DFT may not use (11 atoms): 8 s on 4 vCPUs (Intel Xeon).", "r²SCAN+U single point, 15 runs: from 6 s to 44 s (both of those: 11 atoms, 75 k-points, spin-polarised) on 4 vCPUs, summing to 4.3 min.", "r²SCAN+U single point, 7 runs (spin-polarised): from 11 s (11 atoms, 512 k-points) to 34 s (22 atoms, 108 k-points, light settings) on 16 vCPUs (Intel Xeon), summing to 2.3 min.", "r²SCAN+U search for the lowest filling of the orbitals, 3 runs (11 atoms, 16 k-points, spin-polarised, light settings): 10 to 46 s each on 4 vCPUs, summing to 71 s.", "r²SCAN+U relaxation, 3 runs (11 atoms, spin-polarised): from 11 s to 15 s (both of those: 200 k-points, 5 steps) on 16 vCPUs, summing to 39 s.", "r²SCAN+U single point with band energies, 2 runs (11 atoms, 200 k-points, spin-polarised): 10 s (bands at 61 k-points) and 13 s (bands at 14 k-points) on 16 vCPUs.", "Together these used 76 vCPU-minutes."]}}